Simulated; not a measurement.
{"formula": "ZnGa2Se4", "space_group": "I-4", "property": "relaxed structure and ground state", "method": {"name": "AM05", "program": "VASP 6.6.1", "in_general": "The crystal is relaxed with density functional theory in VASP, a plane-wave PAW code, using AM05, a GGA functional, with spin. DFT starts from a learned potential's guess (PET-MAD or PET-OMat) where that lies near the starting structure, and from the starting structure too where the guess goes far. A few collinear magnetic orders are tried wherever a moment survives, and the relaxation keeps the starting symmetry unless such an order lowers it. All this is at 0 K, for perfectly ordered crystals, without zero-point energy, spin–orbit coupling, a Hubbard U or long-range dispersion forces. VASP gives the energies, forces and stresses, and our own optimiser moves the atoms and the cell, with the stress corrected for the finite cutoff."}, "structure": {"cell": {"a": 5.548, "c": 10.917}, "sites": [["Zn", "2a", 0, 0, 0], ["Ga", "2b", 0, 0, 0.5], ["Ga", "2c", 0, 0.5, 0.25], ["Se", "8g", 0.2346, 0.2602, 0.633]], "relaxed_in": "AM05", "starting_structure": "a calculated one from the Materials Project", "before_relaxation": {"space_group": "I-4", "cell": {"a": 5.561, "c": 10.953}, "sites": [["Zn", "2a", 0, 0, 0], ["Ga", "2b", 0, 0, 0.5], ["Ga", "2c", 0, 0.5, 0.25], ["Se", "8g", 0.2357, 0.2572, 0.6322]]}}, "values": {"volume_Å3_per_atom": 24.0, "density_g_per_cm3": 5.15, "formation_energy_eV_per_atom": -0.626, "band_gap_eV": 1.5, "least_direct_gap_eV": 1.5, "magnetic_order": "none"}, "notes_on_the_results": {"notes": ["Relaxed ZnGa₂Se₄: space group I-4, 7 atoms in the primitive cell, 24.00 Å³ per atom, 5.15 g/cm³", "Neighbours: Zn has 4 Se at 2.46 Å [ZnSe₄ tetrahedron]. Ga1 has 4 Se at 2.43 Å [GaSe₄ tetrahedron]. Ga2 has 4 Se at 2.43 Å [GaSe₄ tetrahedron, angles 106 to 116°]. Se has 2 Ga at 2.43 Å and 1 Zn at 2.46 Å. The shortest Zn–Ga distance is 3.89 Å and Ga–Ga 3.89 Å.", "Formation energy: −0.626 eV per atom, from hcp Zn (space group P6_3/mmc), α-Ga (space group Cmce) and trigonal Se (space group P3_121).", "Magnetism: no moments survive from a start with parallel spins.", "Band gap (AM05): 1.50 eV, direct, at Γ."]}, "run_times": {"this_calculation": ["VASP, AM05 single point, 2 runs (7 atoms): 16 s (32 k-points, spin-polarised, light settings) and 35 s (128 k-points) on 16 vCPUs (AMD EPYC).", "The learned potential PET-OMat, finite-difference Hessian to precondition DFT's relaxation (7 atoms): 8 s on 4 vCPUs (AMD EPYC).", "VASP, AM05 relaxation (7 atoms, 32 k-points, 3 steps): 56 s on 16 vCPUs (AMD EPYC).", "VASP, AM05 single point with band energies (7 atoms, 4×4×4 k-mesh, bands at 93 k-points): 67 s on 16 vCPUs (AMD EPYC).", "Together these used 47 vCPU-minutes."]}}